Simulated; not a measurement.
{"formula": "LaIrSb", "space_group": "P-62m", "property": "Bader charges", "method": {"name": "r²SCAN, with Bader's analysis of the density", "program": "our DFT code", "known_error": "In our tests on over 100 crystals, our DFT code's and VASP's mean charges of an element differed by 0.01 e in the median, and by about 0.3 e at most, in perchlorates, where our DFT code's match a calculation with all the electrons."}, "notes": ["Sites are numbered by element in the order of the structure's list, and are given only where an element's atoms differ by 0.05 e or more.", "A Bader charge is not an oxidation state: in a salt it's usually smaller, and in an alloy it also counts how the atoms share the space.", "Our own script averages the atoms' charges, and gives any maximum of the density on a bond between two like atoms of a non-metal or metalloid to those atoms.", "Electrons between the atoms, as in an electride, count as an atom's unless the density has a maximum there.", "The values leave out spin–orbit coupling."], "caution": "The crystal's structure or ground state is in some doubt; see the notes after the results.", "structure": {"cell": {"a": 7.542, "c": 4.238}, "sites": [["La", "3f", 0.4068, 0, 0], ["Ir", "1a", 0, 0, 0], ["Ir", "2d", "1/3", "2/3", 0.5], ["Sb", "3g", 0.739, 0, 0.5]], "relaxed_in": "r²SCAN", "starting_structure": "a calculated one from the Open Quantum Materials Database"}, "values": {"mean_charges_e": {"La": 1.48, "Ir": -1.32, "Sb": -0.16}, "charges_of_unlike_sites_e": {"Ir1": -1.06, "Ir2": -1.45}, "mean_basin_volumes_Å3": {"La": 20.6, "Ir": 24.9, "Sb": 24.1}}, "ground_state": {"method": "r²SCAN", "program": "our DFT code", "energy_above_hull_meV_per_atom": 108, "magnetic_order": "none"}, "notes_on_the_results": {"notes": ["The remaining notes are on the crystal's structure and ground state.", "Another structure of this formula, one from the Materials Project in space group Pnma, lies 66 meV per atom below the crystal."]}, "run_times": {"this_property": ["Our DFT code, r²SCAN single point with Bader charges (9 atoms, 588 k-points): 51 s on 4 vCPUs (Intel Xeon)."]}}